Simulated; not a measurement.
{"formula": "C14H12Cl4Sn", "space_group": "C2/c", "property": "relaxed structure and formation energy", "method": {"name": "r²SCAN+rVV10", "program": "dft", "known_error": "On molecular and organic crystals with hydrogen in our tests, none with a Hubbard U, it put 14 formation energies 0.1 eV per atom below their measured enthalpies, and made volumes 5% too small, on average. Its competing phases and elements may have used any of our builds. Put on one zero, their energies agreed within 0.13 meV per atom in nine of ten, but about one magnetic run in fifty ended in another state."}, "notes": ["The values with spin–orbit coupling rest on a further run, with no atom moved. All the others leave it out.", "The hull is built from a list of measured and predicted phases of these elements, in the same method. Most of those were relaxed by a learned potential and then loosely by DFT, which in a few left the potential's cell as it was.", "The formation energy leaves out zero-point energy, which matters with so much hydrogen.", "The cohesive energy is relative to free atoms, and not to free molecules.", "An organic compound can lie far above the hull and still keep, since its bonds change only over high barriers.", "The groups are judged by their atoms' distances, and leave out bonds to metals.", "A label such as C1 counts that element's sites, in the structure's order.", "Our list of phases has no other structure of this formula, so none was compared.", "In a crystal of molecules, the gap in r²SCAN+rVV10 was typically 35 to 45% narrower than by G₀W₀ in our tests."], "values": {"formation_energy_eV_per_atom": -0.148, "energy_above_hull_meV_per_atom": 167, "cohesive_energy_eV_per_atom": 4.82, "band_gap_eV": 3.05, "gap_is_direct": false, "least_direct_gap_eV": 3.36, "density_g_per_cm3": 1.96, "volume_Å3_per_atom": 12.05, "magnetic_order": "none", "formation_energy_with_spin_orbit_eV_per_atom": -0.148, "band_gap_with_spin_orbit_eV": 3.06, "least_direct_gap_with_spin_orbit_eV": 3.36, "covalent_groups_of_non_metals_per_formula_unit": {"C7H6Cl": 2}, "dimensions_of_bonding": 0, "is_polar": false, "nearest_neighbours_Å": {"C–H": 1.08, "C–C": 1.39, "C–Cl": 1.74, "Sn–C": 2.17, "Sn–Cl": 2.41}, "neighbours": {"Sn": "2 C at 2.17 Å (139° apart) and 2 Cl at 2.41 Å [SnC₂Cl₂, with angles of 98, 100, 107 and 139°]", "C1": "2 H at 1.09 Å (110° apart), 1 C at 1.48 Å and 1 Sn at 2.17 Å (C–C–Sn 113°)", "C2, C4, C6 and C7": "1 H at 1.08 Å and 2 C at 1.39 to 1.40 Å (C–C–C 119 to 122°)", "C3": "3 C (2 at 1.40 and 1 at 1.48 Å)", "C5": "2 C at 1.39 and 1.40 Å (122° apart) and 1 Cl at 1.74 Å", "H1, H2, H3, H4, H5 and H6": "1 C at 1.08 to 1.09 Å", "Cl1": "1 Sn at 2.41 Å", "Cl2": "1 C at 1.74 Å"}, "lowest_mixture_of_other_formulas": [{"formula": "CH4", "space_group": "I-43m", "share_of_atoms": 0.484, "formation_energy_eV_per_atom": -0.258, "structure_is_from": "the Materials Project"}, {"formula": "C", "share_of_atoms": 0.355}, {"formula": "SnCl4", "space_group": "P2_1/c", "share_of_atoms": 0.161, "formation_energy_eV_per_atom": -1.183, "structure_is_from": "the Materials Project"}], "energy_above_that_mixture_meV_per_atom": 167}, "structure": {"cell": {"a": 26.103, "b": 4.684, "c": 13.264, "beta": 112.88}, "sites": [["Sn", "4e", 0, 0.0186, 0.25], ["C", "8f", 0.0712, 0.144, 0.7217], ["C", "8f", 0.1122, 0.2291, 0.141], ["C", "8f", 0.1132, 0.0787, 0.233], ["C", "8f", 0.1516, 0.4356, 0.1485], ["C", "8f", 0.1559, 0.1464, 0.3333], ["C", "8f", 0.1934, 0.4984, 0.2495], ["C", "8f", 0.1956, 0.3528, 0.3424], ["H", "8f", 0.0523, 0.225, 0.6383], ["H", "8f", 0.0796, 0.1795, 0.0623], ["H", "8f", 0.0869, 0.3211, 0.7787], ["H", "8f", 0.1493, 0.4497, 0.5759], ["H", "8f", 0.2242, 0.3392, 0.7567], ["H", "8f", 0.2278, 0.4, 0.4215], ["Cl", "8f", 0.0349, 0.3565, 0.3977], ["Cl", "8f", 0.1604, 0.0351, 0.9509]], "relaxed_in": "r²SCAN+rVV10", "before_relaxation": {"source": "a measured one from the Crystallography Open Database", "space_group": "C2/c", "cell": {"a": 26.075, "b": 4.776, "c": 13.339, "beta": 112.15}, "sites": [["Sn", "4e", 0, 0.0362, 0.25], ["C", "8f", 0.0707, 0.133, 0.725], ["C", "8f", 0.1113, 0.229, 0.1406], ["C", "8f", 0.1128, 0.0857, 0.2327], ["C", "8f", 0.1501, 0.4316, 0.1454], ["C", "8f", 0.1554, 0.1557, 0.3308], ["C", "8f", 0.1916, 0.4987, 0.2436], ["C", "8f", 0.1945, 0.3602, 0.3373], ["H", "8f", 0.0583, 0.2217, 0.6527], ["H", "8f", 0.0829, 0.1866, 0.0727], ["H", "8f", 0.0879, 0.2798, 0.7798], ["H", "8f", 0.1484, 0.4751, 0.5813], ["H", "8f", 0.218, 0.361, 0.7469], ["H", "8f", 0.2228, 0.405, 0.405], ["Cl", "8f", 0.0337, 0.3592, 0.3956], ["Cl", "8f", 0.1608, 0.0185, 0.9488]]}}, "measured": ["Measured at 100 K: a = 26.075 Å, b = 4.776 Å, c = 13.339 Å and β = 112.15° (Lo and Ng, Acta Crystallographica E, 2010; COD 2226790). The relaxed volume is 2.9% smaller. In the measured cell, the relaxed fractional coordinates put every atom but H within 0.09 Å of its measured place, and every H within 0.22 Å. A measured place of H is often rough, above all where it was found with X-rays, which hardly see H and put it too near the atom that it is bonded to."], "notes_on_the_results": {"notes": ["DFT reaches this structure both by itself and after a learned potential has taken the relaxation's first steps. No distortion of lower symmetry was looked for, except any that an order of spins or orbitals brings, so the crystal may be unstable against one.", "The strongest bonds, judged by their lengths, form separate SnC₁₄H₁₂Cl₄ groups, and the shortest contact between those is H–H at 2.40 Å. Between atoms other than H it is C–C at 3.29 Å.", "The formation energy is relative to grey Sn, graphite, H₂ molecules and Cl₂ molecules.", "No moments survive from a start with parallel spins.", "The band gap is indirect, from the zone-boundary point k = (0.5, 0.5, 0) to the zone-boundary point k = (1, 0, 0). The least direct gap lies at the zone-boundary point k = (0.5, 0.5, 0). Here k is in the reciprocal axes of the conventional cell."]}, "run_times": {"relaxation_and_ground_state": ["The learned potential PET-MAD, first guess at the structure, which DFT may not use (62 atoms): 35 s on 4 vCPUs (AMD EPYC).", "r²SCAN+rVV10 single point, 3 runs (62 atoms, 15 k-points): from 5 s to 20 s (spin-polarised) on 16 vCPUs, summing to 38 s.", "r²SCAN+rVV10 relaxation, 5 runs (62 atoms): from 18 s (15 k-points, 2 steps) to 69 s (15 k-points, 13 steps) on 16 vCPUs (Intel Xeon), summing to 3.0 min.", "r²SCAN+rVV10 single point with band energies, 2 runs (62 atoms, 15 k-points): 9 s (bands at 20 k-points) and 27 s (bands at 43 k-points) on 16 vCPUs.", "r²SCAN+rVV10+SOC single point with band energies (62 atoms, 15 k-points, bands at 11 k-points): 15 s on 16 vCPUs (AMD EPYC).", "Together these used 75 vCPU-minutes."]}}